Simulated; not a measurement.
{"formula": "Sc4RhPt2Zn", "space_group": "R-3m", "property": "orbital make-up of the electronic states", "method": {"name": "r²SCAN, with Löwdin's projections of the states", "program": "our DFT code", "known_error": "In our tests on 61 crystals, our DFT code and VASP agreed within 0.05 eV on a centre and 1 point on a share nine times in ten, but another choice of orbitals often changes a share by 10 to 60% of itself, and typically moves a centre by 0.1 eV, or by 0.3 for an early metal's d and 0.7 for a metal's p."}, "notes": ["Our DFT code projects the states on free atoms' orbitals, made orthogonal by Löwdin's method, and our own script averages over energy, so counts and shares are approximate.", "A shell's centre is the mean energy of the middle 80% of its filled states, over all its element's atoms, and its marks are the means around their 10% and 90% points. Its count includes its share of the bonds, so a formally empty shell has one too.", "In our tests against measurement (in arXiv:1505.05245 and arXiv:2007.11150), r²SCAN put the d states of Zn and Cd 1.6 to 3.2 eV too high.", "Energies are from the Fermi level, and states are counted down to −12 eV, or −17 for Sc 3d and Zn 3d. A shell may have gaps between its marks, so its centre is a mean and needn't be a level. Weight in a distant band can pull a mark far out, and the centre too.", "Densities of states are of both spins, and are converged to about 5%, except beside narrow peaks and in dips. Those at the Fermi level are averaged over about 0.1 eV, so beside a steep edge they take in its tail.", "The rest of the states lies in shells that aren't named, such as most elements' outer s, or in no orbital, as between the atoms. Most metals' empty p shells aren't projected on, so their neighbours' counts and shares take in part of that weight.", "The d shell of Sc is wide enough to take in part of the neighbours' states, so its weight in the filled states and at the Fermi level can be too high.", "These states are calculated without spin–orbit coupling, which would split Pt 5d."], "values": {"filled_shells": {"Sc 3d": {"electrons_per_atom": 1.9, "centre_eV": -2.64, "lower_mark_eV": -4.9, "upper_mark_eV": -0.5}, "Rh 4d": {"electrons_per_atom": 8.4, "centre_eV": -2.75, "lower_mark_eV": -4.4, "upper_mark_eV": -1.8}, "Pt 5d": {"electrons_per_atom": 9.0, "centre_eV": -3.98, "lower_mark_eV": -4.7, "upper_mark_eV": -2.6}, "Zn 3d": {"electrons_per_atom": 9.9, "centre_eV": -7.61, "lower_mark_eV": -7.7, "upper_mark_eV": -7.6}}, "states_at_the_fermi_level_per_eV_per_atom": 0.48, "mean_states_per_eV_per_atom_in_ranges_from_the_fermi_level": {"−1.5 to 0 eV": 0.44, "−0.3 to 0 eV": 0.48, "0 to 0.3 eV": 0.49, "0 to 1.5 eV": 0.95}, "shares_at_the_fermi_level_percent": {"Sc 3d": 46, "Pt 5d": 13, "Rh 4d": 10, "the rest": 32}, "states_at_the_fermi_level_per_eV_per_atom_of_its_element": {"Sc 3d": 0.44, "Rh 4d": 0.38, "Pt 5d": 0.24, "Zn 3d": 0.007}}, "structure": {"cell": {"a": 4.623, "c": 22.758}, "sites": [["Sc", "6c", 0, 0, 0.1227], ["Sc", "6c", 0, 0, 0.3731], ["Rh", "3a", 0, 0, 0], ["Pt", "6c", 0, 0, 0.2499], ["Zn", "3b", 0, 0, 0.5]], "relaxed_in": "r²SCAN", "starting_structure": "a calculated one from the Alexandria database"}, "ground_state": {"method": "r²SCAN", "program": "our DFT code", "energy_above_hull_meV_per_atom": 9, "magnetic_order": "none"}, "notes_on_the_results": {"notes": ["Within 1.5 eV of the Fermi level the density of states, per eV and atom and averaged over about 0.1 eV, is highest (1.93) at the upper end of that range. Within 1.5 eV of the Fermi level it is lowest (0.29) at −1.35 eV."]}, "run_times": {"this_property": ["Our DFT code, r²SCAN single point with density of states (8 atoms, 9×9×9 k-mesh, 17×17×17 k-mesh for the density of states): 30 s on 16 vCPUs (AMD EPYC)."]}}